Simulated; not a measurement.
{"formula": "VBO4", "space_group": "I-4", "property": "lattice thermal conductivity", "of": {"temperature_K": 600}, "method": {"name": "the phonons' Boltzmann equation by relaxation times, with three-phonon and isotope scattering, and wave-like tunnelling between branches, on forces from r²SCAN", "program": "The DFT code and phono3py 4.13, with our own scripts for the force constants", "known_error": "In our tests near 300 K, some in PBEsol, crystals that were too anharmonic for this method or had imaginary modes came out at 0.3 to 4 times the measured value."}, "notes": ["The crystal is taken as perfectly ordered, and any mixing of its elements on one kind of site, as in a solid solution, would usually lower the conductivity, and greatly if their masses differ widely.", "Wavevectors q are in the reciprocal axes of the conventional cell.", "The remaining notes are on the crystal's structure and ground state.", "In our tests on thirteen oxides of pentavalent V, the gap in r²SCAN was from 13% narrower than the measured one to 30% wider, and more often wider."], "caution": "Some of these results are doubtful; see the notes after them.", "structure": {"cell": {"a": 4.823, "c": 7.226}, "sites": [["V", "2a", 0, 0, 0], ["B", "2c", 0, 0.5, 0.25], ["O", "8g", 0.0997, 0.2727, 0.1342]], "relaxed_in": "r²SCAN", "starting_structure": "a calculated one from the Materials Project"}, "values": {"conductivity_W_per_m_K": null}, "ground_state": {"method": "r²SCAN", "program": "dft", "energy_above_hull_meV_per_atom": 17, "magnetic_order": "none"}, "notes_on_the_results": {"notes": ["The conductivity isn't settled, since the fitted force constants give imaginary phonons, among them one of 8i cm⁻¹ at the zone-boundary point q = (0, 0, 1) (in the Brillouin zone of I-4), with 78% of its kinetic energy on O and 18% on V, which may be the fit's error or a real instability.", "With the imaginary modes simply left out, phono3py gives 3.7 W/(m K) at 600 K, as a mean over directions, with principal values from 2.8 to 4.1. That is by relaxation times and tunnelling, and without four-phonon scattering. It may be far off, and counts as no value. In our test in DFT, five real crystals with modes of up to 110i cm⁻¹ came out at 0.3 to 1.9 times their measured conductivities.", "Its harmonic spectrum, by frozen waves, leaves it unsettled whether any mode is imaginary. The lowest came out at 14i cm⁻¹ at the zone-boundary point q = (0, 0, 1).", "The remaining notes are on the crystal's structure and ground state.", "Learned potentials relaxed some other structures of this formula and put them higher, and DFT didn't calculate them, so one may still be lower."]}, "run_times": {"this_property": ["Drawing of randomly displaced supercells: 1 s on 4 vCPUs (Intel Xeon).", "r²SCAN single point, 248 runs: from 3 s (24 atoms, 2×2×2 k-mesh) to 82 s (30 atoms, 12 k-points) on 4 vCPUs, summing to 42 min.", "r²SCAN DFPT permittivity and Born charges with their ground state (6 atoms, 5×5×5 k-mesh, further k-points of its own for the field's response): 8 s on 4 vCPUs (Intel Xeon 6975P-C).", "phono3py, harmonic phonons, after a fit of force constants to given forces (6 atoms, 1,694 q-points): 29 s on 16 vCPUs (AMD EPYC).", "phono3py, phonon Boltzmann transport by relaxation times with three-phonon scattering, after a fit of force constants to given forces (6 atoms, 1,694 q-points): 2.6 min on 16 vCPUs (AMD EPYC).", "Together these used 3.6 vCPU-hours."]}}